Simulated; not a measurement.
{"formula": "BeZnSi2As4", "space_group": "I-4", "property": "point defect", "of": {"defect": "P on Si's site", "site": ["Si", "2d", 0, 0.5, 0.75]}, "method": {"name": "r²SCAN supercell at one k-point, searched from several starting structures in PBEsol, corrected for its size, and set against HSE06's band edges", "program": "VASP 6.6.1, with our DFT code for the band edges and the permittivity, and pydefect 0.10.1 for the correction", "known_error": "Twenty donors' levels were 0.15 eV from measured ones on average, but the seven deeper than 0.1 eV were 0.4 off and the worst 1.4; formation energies were 0.5 eV off for Schottky and Frenkel pairs, nearly all in halides, and a like calculation of neutral oxygen vacancies was 0.8 eV off."}, "notes": ["The remaining notes are on the crystal's structure and ground state.", "The gap in r²SCAN is typically 20 to 30% too narrow, by our tests."], "caution": "Some of these results are doubtful; see the notes after them.", "values": {"host_band_gap_eV": 1.76, "stable_charges": [1, 0, -1], "transition_levels": [{"charges": "+1/0", "above_valence_band_eV": 1.35, "below_conduction_band_eV": 0.41}, {"charges": "0/-1", "above_valence_band_eV": 1.68, "below_conduction_band_eV": 0.08}], "formation_energy_with_fermi_level_at_valence_band_top_eV": {"+1": 0.21, "0": 1.56, "-1": 3.25}, "formation_energy_with_fermi_level_in_mid_gap_eV": 1.09, "growth_for_these_energies": {"favours_the_defect": "most", "chemical_potentials_from_elements_at_0_K_eV": {"P": -0.31, "Si": -0.45}, "in_equilibrium_with": ["the phases into which the crystal would decompose, in its place", "elemental As", "solid BeSiAs₂ from the Materials Project", "solid ZnSiAs₂ from the Materials Project", "solid ZnAs₂ from the Materials Project", "solid BeSiP₂ from the Materials Project"]}, "unpaired_electrons": {"+1": 0, "0": 1, "-1": 0}, "capture_of_a_carrier": {"charge_before": 0, "captures": "hole", "zero_phonon_line_eV": 1.35, "relaxation_energy_eV": 0.19, "mean_phonon_energy_meV": 29, "huang_rhys_factor": 6.6, "classical_barrier_to_nonradiative_capture_eV": 1.72, "emission_peak_if_radiative_eV": 1.16, "emission_width_at_300_K_eV": 0.25}}, "structure": {"cell": {"a": 5.464, "c": 10.814}, "sites": [["Be", "2a", 0, 0, 0], ["Zn", "2c", 0, 0.5, 0.25], ["Si", "2b", 0, 0, 0.5], ["Si", "2d", 0, 0.5, 0.75], ["As", "8g", 0.2374, 0.248, 0.8802]], "relaxed_in": "r²SCAN", "starting_structure": "a calculated one from the Open Quantum Materials Database"}, "ground_state": {"method": "r²SCAN", "program": "our DFT code", "energy_above_hull_meV_per_atom": 10, "magnetic_order": "none"}, "notes_on_the_results": {"notes": ["Charges from +1 to −1 were calculated, in a supercell of 48 atoms whose images lie 10.2 Å apart. There, at one mean-value k-point, away from Γ, VASP relaxed ten defect structures with PBEsol, and then, with r²SCAN, the best at each charge that the defect held. A relaxation stops, often at its first step in the second functional, once it is predicted to gain under 4 meV more in the first or 8 meV in the second, and that gain is counted. One that runs out of steps may have up to 50 meV left. The size correction (after Kumagai and Oba) uses a static permittivity of 11.5 to 11.7 by axis. Of two sites it is on the one that is lowest at a charge of +1, by 0.17 eV in PBEsol. Its other charges were started only there, and on another site its levels may differ.", "Aligned by the mean electrostatic potential, HSE06's valence-band top lies 0.23 eV below r²SCAN's, and its conduction-band bottom 0.12 eV above r²SCAN's, whose gap is 1.42 eV with the supercell's settings. Unless it is said below, a deep level stays put while those edges move, so its depth changes by that edge's shift.", "At a charge of +1, it has 4 As at 2.35 Å, where Si had 4 As at 2.36 Å. At a charge of 0, with one unpaired electron and 62% of the atoms' spin on two As and one P, it has 4 As at 2.38 to 2.44 Å, where Si had 4 As at 2.36 Å. At a charge of −1, it has 4 As at 2.38 to 2.51 Å, where Si had 4 As at 2.36 Å.", "These energies put the crystal 10 meV per atom above its competing phases of other formulas, which is within the functional's error, so it is taken as level with them, which narrows the chemical potentials' range or fixes them.", "At a charge of 0 the defect can capture a hole from the valence-band top, which frees 1.35 eV. The atoms then move, by 2.4 amu^½ Å in mass-weighted distance, and give 0.19 eV to phonons, so the emission peaks at 1.16 eV. By the forces that set off that motion, the phonons' mean energy is 29 meV, and so the Huang–Rhys factor is 6.6. That makes the band 0.18 eV wide at half its height in the cold, and 0.25 eV at 300 K. The two states' parabolas cross 1.7 eV up, which is the classical barrier to capture without light. Any error in HSE06's gap passes into these energies. Stiff modes rule the phonons' mean energy, so the Huang–Rhys factor is a lower bound. In our tests in GaN, this method's emission peaks were 0.15 to 0.9 eV too low.", "The level (0/−1) lies inside r²SCAN's own conduction band, and would leave the gap if it moved with that edge to HSE06's. The level (0/−1) lies so near the conduction-band bottom that the charge −1 may not be stable. Only the nearest neighbours are listed, so longer bonds may be left out."]}, "run_times": {"this_property": ["Our DFT code, r²SCAN single point (8 atoms, 75 k-points): 8 s on 4 vCPUs (AMD EPYC).", "Our DFT code, HSE06 single point with band energies (8 atoms, 5×5×5 k-mesh, bands at 4 k-points): 80 s on 16 vCPUs (AMD EPYC).", "Our DFT code, r²SCAN single point with band energies (8 atoms, 128 k-points, bands at 4 k-points): 11 s on 4 vCPUs (AMD EPYC).", "Our DFT code, r²SCAN DFPT Γ-point phonons, permittivity and Born charges with their ground state (8 atoms, 128 k-points, 432-point k-mesh for the density and further k-points of its own for the field's response): 55 s on 16 vCPUs (AMD EPYC).", "pydefect, finite-size charge corrections, 11 runs: 2 to 3 s each on 4 vCPUs (AMD EPYC), summing to 29 s.", "Its runs, timed or not, include those on the perfect crystal, and any on an element, but not those behind its hull of competing phases."]}}